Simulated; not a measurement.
{"step": "Ti(CH3)2Cp2* → Ti(CH2)(CH3)Cp2* + H*", "covered_by": "I*, 10 in the cell, or 5.5 a nm²", "abbreviations": {"Cp": "cyclopentadienyl, C5H5"}, "face": "C54-TiSi₂(111)", "about": "Part of a network of reactions for the thermal atomic layer deposition of TiSi2 on itself. The slab was cut from the crystal at rev-vdW-DF2's lattice (a = 4.805, b = 8.267, c = 8.541 Å), and is 6.9 Å thick, with its lowest 42% of atoms held and Si outermost. In rev-vdW-DF2 it had the lowest surface energy of 26 endings of 9 low-index faces that aren't polar, each in its smallest cell, at chemical potentials midway between those of the film's equilibria with its two neighbouring solids. In rev-vdW-DF2's tests of this slab with Cl, CO and an adatom, a finer k-mesh than the energies' moved an energy of adsorption by up to 0.01 eV (1.1%), a wider cell (where the site was the same) by 0.006 eV (0.5%), and more held layers by 0.04 eV (3.5%), where the percentages are of those energies' mean size. The film is taken to be this form of the crystal, though it may grow in another, or be amorphous.", "method": "Plane-wave PAW DFT in our DFT code. rev-vdW-DF2 made the structures and vibrations, from starts that learned potentials proposed, and r²SCAN+rVV10, optB88-vdW and RPBE are single points on those structures. optB88-vdW is close kin to rev-vdW-DF2, so their agreement shows little. RPBE has no dispersion, so it binds large fragments too weakly, to the slab and to each other. A star marks what is adsorbed. Energies are electronic, with no zero-point energy unless they say so. PET-MAD ran with D3 dispersion. The slab is Ti32Si64, with its lowest 40 atoms held, in a cell of 1.82 nm² by 27.5 Å, with a dipole correction. Its k-mesh is 2×2 shifted for structures and 2×2 shifted for energies, which are extrapolated from a Gaussian smearing of 0.2 eV. Each energy had a search for lower electronic states. rev-vdW-DF2's also tested for a magnet, and the other methods have spin only where it found one. In a bond or a structure the slab's atoms are marked (s) and the layer's (l), and z is from the slab's highest atom under the layer alone. Atoms count as bonded within 1.22 times the sum of their covalent radii plus 0.1 Å, and hollows of different stacking aren't told apart. Wavenumbers are with the slab held still, so by the reduced mass the stretch of a bond to one of its atoms is too low, by up to about half where that atom is much the lighter. The layer is held still too, so the stretch of a heavy atom's bond to one of its light atoms can be several times too low. The layer's copies are spectators, and whatever the equation names is added to them. Every structure has that same count, which stay whole on the slab but are arranged anew, and its energy is taken against the layer alone, as its own search arranged it, which needn't be the lowest way. What is added can squeeze the spectators into the rest of a small cell, which can cost more than on a wide face at this coverage. Only a metal atom that is added, bare or in a complex, may bond to spectators, and not if one of its ligands is their like. Any other bond to one counts as another species, and so as another step. Whether such a layer would form, or last at a process's temperature, isn't tested here. Each reactant and product is at its lowest found, in a cell of its own with the whole layer. But Ti(CH3)2Cp2* was sought by landing the free molecule, so a lower form may lie behind a barrier. A path may pass through such a form, and the values still count from the given one.", "the_layer_alone_in_rev-vdW-DF2": {"copies_by_their_bonds": {"I to 1 Si and 1 Ti": 8, "I to 1 Si": 2}, "it_rebuilds_the_face": "It moves atoms of the slab by up to about 0.8 Å."}, "search": "The learned potential PET-MAD began 18 scans and 40 guesses with the bonds half made, tried tops in 64 further arrangements of the spectators, and refined the lowest. DFT tried 2 of its lowest paths, and a lower one may exist. Moves between sites, of the spectators too, are taken to be faster than the step.", "known_errors": ["Against 15 barriers of small molecules on Ru, Rh, Ir and NiAl, derived from measurements (three are those of functionals that match molecular beams, one of them RPBE), the mean absolute error was 0.41 eV (46% of the mean size) in rev-vdW-DF2, 0.50 (55%) in r²SCAN+rVV10, 0.35 (39%) in optB88-vdW and 0.16 (18%) in RPBE. On average rev-vdW-DF2 put the 7 from the gas 0.56 eV (77%) too low, the 5 splittings on the surface 0.29 eV (31%) too low and the 3 recombinations 0.28 eV (22%) too high. In rev-vdW-DF2, 29 differences between them of over 0.2 eV (0.87 on average) were 58% off, and 86% had the right sign. So rev-vdW-DF2 missed our pass mark (0.2 eV and 25%, with differences under 50% off and 85% right in sign). RPBE met it. Trends between faces are barely tested. No measured case had a halogen, a precursor or a large ligand, or was on Mo or a silicide.", "In all 26 whole reactions that were checked against tabulated enthalpies (of metal halides, carbonyls and RuO₄), all four methods put the way from the gaseous precursor to the film too far uphill, by a mean 1.6 to 1.9 eV a molecule (47% to 57% of the mean size). Their spread doesn't show this error, and how it's shared among the steps is unknown.", "That check is of clean faces. Among spectators only two values were checked, water's binding among O on Ru and CO's barrier to burning among O on Rh (with 0.44 of a layer, against the measured 0.5), and the mean absolute error was 0.18 eV (20% of the mean size) in rev-vdW-DF2, 0.33 (37%) in r²SCAN+rVV10, 0.18 (21%) in optB88-vdW and 0.27 (30%) in RPBE. These are too few for a pass.", "A lower arrangement may exist. A fragment that is no step's reactant has seldom had such a start.", "Of 161 random states and tops on covered faces, a search twice as long from another seed found one lower by over 0.1 eV for 29 (18%), by 1.12 eV at most, and only a higher one for 25. It found one for 1 of the 2 that had none.", "In 14 random cases with no spin in the narrower cells, VASP's r²SCAN+rVV10 gave the saddles' heights over their two ends within 0.008 eV of this program's on average (1.0% of their mean size), and 0.04 eV at worst."], "outcome": "The top is a saddle that was converged on DFT's forces, with a negative curvature along its mode. DFT relaxations from its two sides gave the structures before and after it. Those could stop at 0.05 eV/Å, so either may be a shelf and no true minimum.", "top_above_the_reactants_eV": {"covered": {"rev-vdW-DF2": 1.4, "r²SCAN+rVV10": 1.32, "optB88-vdW": 1.5, "RPBE": 2.34, "range": "1.02 eV, 62% of their mean size (0.18 eV without RPBE)"}, "clean": {"rev-vdW-DF2": 0.48, "r²SCAN+rVV10": 0.47, "optB88-vdW": 0.63, "RPBE": 0.82}}, "top_above_the_free_molecule_eV": {"covered": {"rev-vdW-DF2": 0.84, "r²SCAN+rVV10": 0.69, "optB88-vdW": 0.72, "RPBE": 2.77, "range": "2.08 eV, 166% of their mean size (0.15 eV without RPBE)", "signs": "agree"}, "clean": {"rev-vdW-DF2": -0.19, "r²SCAN+rVV10": -0.23, "optB88-vdW": -0.18, "RPBE": 1.18}}, "rise_of_the_top_from_the_clean_face_eV": {"rev-vdW-DF2": 1.03, "r²SCAN+rVV10": 0.92, "optB88-vdW": 0.9, "RPBE": 1.58, "range": "0.68 eV, 61% of their mean size (0.13 eV without RPBE)", "signs": "agree"}, "rates": {"about": "By transition-state theory, at kT/h over the highest in free energy of the top and the two sides, with no tunnelling, diffusion or count of equivalent paths. Where two fragments meet, a constant is per site, and is to be multiplied by both coverages. The adsorbate's atoms vibrate harmonically on a rigid slab, with imaginary modes and those under 50 cm⁻¹ raised to that, which understates the entropy of what is loosely bound. They leave out the layer's own vibrations and the entropy of its arrangements. The products apart have no energy here, so no rise to them is counted.", "°C": [200, 300, 400], "forward": {"rev-vdW-DF2_zero_point_change_to_the_top_eV": -0.12, "rev-vdW-DF2_prefactor_over_the_top_at_300_°C_per_s": "5.4e+11", "log10_rate_constant_per_s": {"rev-vdW-DF2": [-2.0, 0.4, 2.1], "r²SCAN+rVV10": [-1.1, 1.2, 2.7], "optB88-vdW": [-3.0, -0.4, 1.4], "RPBE": [-11.9, -7.8, -4.9], "range": [10.8, 9.0, 7.6], "range_without_RPBE": [1.9, 1.6, 1.3]}}, "from_the_gas": {"about": "Of an ideal gas that is trapped at every collision, and then either leaves or takes this step, on 15 sites a nm². It assumes a free way to where the path begins, which may be a ready hole in the layer, so the real chance may be orders of magnitude lower.", "collisions_per_site_and_s_at_10_Pa": [5600.0, 5100.0, 4700.0], "log10_chance_per_collision_if_the_way_in_is_free": {"rev-vdW-DF2": [-13.9, -12.4, -11.3], "r²SCAN+rVV10": [-12.3, -11.0, -10.1], "optB88-vdW": [-12.7, -11.4, -10.4], "RPBE": [-34.4, -29.3, -25.7], "range": [22.1, 18.3, 15.6], "range_without_RPBE": [1.6, 1.4, 1.2]}}}, "in_rev-vdW-DF2": {"apart": {"Ti(CH3)2Cp2*": "it lies clear of the slab"}, "along_the_path": {"before": {"eV_against_the_top_on_the_structures_mesh": -0.93, "parting_C6–H9_Å": 1.11, "bonded": "C to 1 Si"}, "top": {"eV_against_the_top_on_the_structures_mesh": 0.0, "parting_C6–H9_Å": 1.55, "bonded": "C to 1 Si and 1 Ti; H to 1 Ti"}, "after": {"eV_against_the_top_on_the_structures_mesh": -0.89, "parting_C6–H9_Å": 3.1, "bonded": "C to 1 Si and 1 Ti; H to 1 Si and 1 Ti"}}, "at_the_top": {"bonds_to_the_slab_Å": {"C6–Si(s)": [1.88], "C6–Ti(s)": [2.45], "H9–Ti(s)": [1.83]}, "own_bonds_Å": {"Ti1–C2": 2.17, "Ti1–H7": 2.11, "Ti1–C10": 2.38, "Ti1–C12": 2.37, "C10–C12": 1.42, "Ti1–C14": 2.37, "C12–C14": 1.42, "Ti1–C16": 2.35, "C14–C16": 1.42, "Ti1–C18": 2.36, "C10–C18": 1.41, "C16–C18": 1.43, "Ti1–C20": 2.37, "Ti1–C22": 2.38, "C20–C22": 1.42, "Ti1–C24": 2.35, "C22–C24": 1.41, "Ti1–C26": 2.37, "C24–C26": 1.43, "Ti1–C28": 2.39, "C20–C28": 1.42, "C26–C28": 1.41}, "bader_charge_e": -0.57, "bader_charges_e": {"Ti1": 1.65, "C2": -0.38, "C6": -0.99, "C10": -0.15, "C12": -0.14, "C14": -0.1, "C16": -0.14, "C18": -0.14, "C20": -0.14, "C22": -0.12, "C24": -0.16, "C26": -0.15, "C28": -0.1}, "work_function_eV": {"the_layer_alone": 5.04, "with_it": 4.2}, "wavenumbers_cm-1": "1105i 41 48 54 61 75 88 98 115 174 197 228 232 262 273 289 305 316 327 354 426 463 504 538 568 587 592 599 601 643 711 794 807 812 813 821 828 830 832 832 835 851 901 909 913 929 990 1004 1007 1013 1015 1048 1053 1058 1060 1131 1132 1137 1246 1248 1328 1360 1367 1369 1372 1395 1399 1423 1427 1431 1434 1560 2849 2911 2992 3004 3057 3115 3121 3124 3130 3135 3140 3150 3154 3161 3161", "to_the_nearest_spectators_Å": ["H4–I(l) 2.88", "H11–I(l) 2.93", "H13–I(l) 2.94"], "structure_Å": "Ti1 0.00 0.00 3.57; C2 2.16 0.17 3.39; H3 2.68 0.11 4.36; H4 2.39 1.16 2.97; H5 2.58 -0.60 2.73; C6 0.09 0.70 0.94; H7 0.40 -0.19 1.51; H8 0.28 1.67 1.41; H9 1.37 0.19 0.22; C10 -1.00 -1.95 2.63; H11 -1.60 -1.86 1.73; C12 0.40 -2.16 2.68; H13 1.06 -2.28 1.82; C14 0.80 -2.18 4.04; H15 1.81 -2.33 4.41; C16 -0.35 -1.95 4.83; H17 -0.38 -1.92 5.92; C18 -1.47 -1.80 3.96; H19 -2.50 -1.62 4.25; C20 0.11 1.13 5.65; H21 0.73 0.74 6.45; C22 -1.25 0.82 5.42; H23 -1.86 0.14 6.01; C24 -1.68 1.51 4.26; H25 -2.66 1.44 3.80; C26 -0.58 2.29 3.80; H27 -0.59 2.96 2.94; C28 0.52 2.07 4.66; H29 1.50 2.52 4.57; Ti(s) 0.99 1.13 -1.31; Si(s) -1.32 0.41 -0.26; I(l) 2.97 3.88 2.19; I(l) -4.34 -0.82 1.67; I(l) 1.95 -5.06 1.45"}}, "notes": ["In RPBE the reactant lies above the free molecule at this structure, so barriers and rates from that state mean little there."], "notes_on_the_results": {"doubts": ["Ti(CH3)2Cp2*, with the layer, moves an atom of the slab by about 0.86 Å, so it doesn't simply lie on the face as that was cut."]}, "run_times": ["a search for a fragment's layers with the learned potential PET-MAD (116 atoms): 2,469 s on 16 vCPUs (AMD EPYC).", "anneals by molecular dynamics, and relaxations with a learned potential, and not DFT (106 atoms): 65 s on one shared H100.", "relaxations with a learned potential, and not DFT (106 atoms): 1 s on one shared H100.", "rev-vdW-DF2 relaxation of a slab in our DFT code, 5 runs (106 atoms): 126 to 325 s each on 16 vCPUs (AMD EPYC).", "rev-vdW-DF2 single point on a slab in our DFT code, with a search for lower electronic states, 4 runs (106 to 135 atoms): 34 to 493 s each on 16 vCPUs (AMD EPYC, Intel Xeon).", "a search for a fragment's poses with the learned potential PET-MAD (125 atoms): 930 s on 16 vCPUs (AMD EPYC).", "a search for a step's saddles with the learned potential PET-MAD, 2 runs (125 to 135 atoms): 4,345 to 4,407 s each on 16 vCPUs (AMD EPYC).", "a search for a fragment's poses among spectators with the learned potential PET-MAD (135 atoms): 1,396 s on 16 vCPUs (AMD EPYC).", "rev-vdW-DF2 search for a saddle and its ends in our DFT code, with the learned potential PET-MAD choosing the steps (135 atoms): 5,443 s on 16 vCPUs (AMD EPYC).", "r²SCAN+rVV10 single point on a slab in our DFT code, with a search for lower electronic states, 2 runs (106 to 135 atoms): 117 to 132 s each on 16 vCPUs (AMD EPYC).", "optB88-vdW single point on a slab in our DFT code, with a search for lower electronic states, 2 runs (106 to 135 atoms): 46 to 53 s each on 16 vCPUs (AMD EPYC).", "RPBE single point on a slab in our DFT code, with a search for lower electronic states, 2 runs (106 to 135 atoms): 28 to 36 s each on 16 vCPUs (AMD EPYC).", "rev-vdW-DF2 force constants of an adsorbate by finite differences in our DFT code, 5 runs (135 atoms): 735 to 2,880 s each on 16 vCPUs (AMD EPYC, Intel Xeon)."]}